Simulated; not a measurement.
{"formula": "CrCoRu", "space_group": "P2_1/m", "property": "magnetic moments under pressure", "method": {"name": "r²SCAN, from cells of slightly less and more volume with the shape and atoms relaxed, at 0 K", "program": "dft", "known_error": "In our tests of r²SCAN on three strongly magnetic metals, the net moment's fall with pressure was within 12% of the measured one in two of them, but three times too small in YFe₂, and in 29 crystals whose d ln m/d ln V was 1 or more, another meta-GGA found no magnetic order in half, and typically differed by a factor of two in the rest."}, "notes": ["r²SCAN can give V, Cr or Mn moments that are too large, or that the real metal lacks, and may then make it far too soft. In one test, on ten metals in which a third or more of the atoms were of those elements and had at least 1 μB, three bulk moduli were 24 to 43% below the measured ones, and the rest within 18%.", "The remaining notes are on the crystal's structure and ground state.", "r²SCAN puts the magnetic metals Cr, Fe and Co too low in energy beside many of their compounds, so one that has been made can seem unstable, most of all where that element is among its competing phases.", "r²SCAN can give a metal moments that are too large, or that the real one lacks, and can choose the wrong order."], "caution": "The crystal's structure or ground state is in some doubt; see the notes after the results.", "structure": {"cell": {"a": 4.54, "b": 4.188, "c": 4.513, "beta": 119.61}, "sites": [["Cr", "2e", 0.176, 0.25, 0.1748], ["Co", "2e", 0.4978, 0.25, 0.8428], ["Ru", "2e", 0.8182, 0.25, 0.4953]], "relaxed_in": "r²SCAN", "starting_structure": "a calculated one from the Alexandria database"}, "values": {"log_moment_slope_with_log_volume": 2.59, "hydrostatic_bulk_modulus_GPa": 166}, "ground_state": {"method": "r²SCAN", "program": "dft", "energy_above_hull_meV_per_atom": 181, "magnetic_order": "ferrimagnetic"}, "notes_on_the_results": {"notes": ["With 2% less and more volume (steps of 0.02 in ln V), and the shape and atoms relaxed, in the same magnetic order, the pressure changes by +3.51 and −3.13 GPa, which is a bulk modulus of 166 GPa. Each 1% of volume changes a by 0.36%, b by 0.33% and c by 0.30%, and the angles too.", "The integral of the spin density's size, which is 1.72 μB per atom, changes by −5.29% when squeezed and by +5.09% when stretched, so d ln m/d ln V is 2.59. The net moment changes by −0.044 and +0.050 μB per formula unit.", "The remaining notes are on the crystal's structure and ground state.", "The ground state leaves out spin–orbit coupling, which is strong on Ru, and can change or remove the moments, and with them the order and any gap."]}, "run_times": {"this_property": ["r²SCAN relaxation in a fixed cell, 7 runs (6 atoms, 1,188 k-points, spin-polarised): from 16 s to 62 s (both of those: 3 steps) on 16 vCPUs, summing to 4.3 min."]}}